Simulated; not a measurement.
{"material": "Al₀.₆₈₇₅Ga₀.₃₁₂₅N/Al₀.₈₁₂₅Ga₀.₁₈₇₅N on GaN(0001)", "family": "junctions of wurtzite nitrides and oxides", "design": {"substrate": "GaN", "face": "0001", "first": "Al0.6875Ga0.3125N", "second": "Al0.8125Ga0.1875N"}, "junction": "Al₀.₆₈₇₅Ga₀.₃₁₂₅N/Al₀.₈₁₂₅Ga₀.₁₈₇₅N on GaN(0001)", "substrate": "GaN", "face": "0001", "method": "VASP. Each layer is strained to the substrate's lattice and relaxed in r²SCAN+rVV10. Its band edges are HSE06's, plus the shift that spin–orbit coupling gives the valence edge in r²SCAN. A superlattice of the two, relaxed in r²SCAN, lines them up. An alloy's conduction edge is the centre of its lowest unfolded valley.", "check_against_measurements": {"summary": "Against ten measured wurtzite junctions, all with GaN or ZnO as one side, changes in the barrier for holes were worse than predicting none. That comes from ScAlN on GaN, which missed a second-hand value (Jin et al., 2020, as quoted by Lonergan et al., 2026) by 0.79 eV. Our DFT code gives the same barrier within 0.01, and the cause is unchecked. Scandium was left out of these rules after that was seen. The other nine missed by 0.07 on average, where their measured barriers average only 0.11 and none is over 0.25, so they miss the bar too. Of four barriers for electrons, two came out at about half the measured value, and one at over twice it. Larger barriers are unchecked, and the gaps weren't scored.", "properties": {"barrier for electrons": {"bar": "missed, with only four measured junctions against the six needed, which were 0.18 eV off on barriers that average 0.33", "least_change_taken_as_resolved": "0.35 eV"}, "barrier for holes": {"bar": "missed, with an error in a change of 0.25 eV, or 0.09 without one junction with scandium, where predicting no change has 0.17 and the bar is half of that", "least_change_taken_as_resolved": "0.35 eV"}}, "failed": {"barrier for holes, counting one junction with scandium, which was then left out of the family": "an error in a change of 0.25 eV, against a bar of 0.09 and 0.17 for predicting no change"}}, "limits": "The atoms are at rest and the interfaces abrupt. Each layer is taken as coherent and uniform, whether or not it could be grown so. This method's gaps are mostly too small, by up to about 0.3 eV in cubic III–V compounds, 0.5 in cubic II–VI ones and 0.9 in ZnO, so it can close a narrow gap that is really open. On this polar face the layers' polarisation gives them fields. The barriers are the steps at the interfaces, without those. An alloy's small cell can split its top valence bands without any strain, which lifts its valence edge. The small cell also mixes the valleys, so the conduction edge can lie 0.3 eV above the cell's lowest level, and is then uncertain by about 0.1. The line-up is the mean over two cuts of the alloy's cell, of which the first is shown.", "definition": "A barrier is the step in energy that a carrier meets in passing from the first layer into the second, as the mean of the superlattice's two interfaces. For electrons it is the second layer's conduction edge less the first's, and for holes the first layer's valence edge less the second's.", "barriers_eV": {"HSE06": {"electrons": 0.199, "holes": 0.022}, "HSE06 with spin–orbit coupling": {"electrons": 0.199, "holes": 0.023}}, "alignment_as_calculated": "of type I, with both carriers in the first layer, though its smaller barrier is near enough to zero for the method's error to change the type", "fields_along_0001_in_the_superlattices_layers_MV_per_cm": [-1.4, 0.6], "first_layer": {"material": "Al0.6875Ga0.3125N", "cell": "one special quasirandom structure of 32 atoms", "unstrained_a_by_Vegards_law_A": 3.127, "mean_strain_in_plane_percent": 1.76, "strain_along_growth_axis_percent": -0.78, "mean_tensile_stress_in_plane_GPa": 8.1, "mean_bond_lengths_A": {"Al–N": 1.91, "Ga–N": 1.959}, "band_gap_eV": {"HSE06": 4.448, "HSE06 with spin–orbit coupling": 4.447}, "HSE06_valleys_above_conduction_edge_eV": {"Γ": [0.0], "U": [1.41, 1.42, 1.42], "K": [1.91], "M": [2.0, 2.0, 2.01]}, "r2SCAN_splitting_of_top_two_valence_bands_by_strain_and_the_cells_low_symmetry_eV": 0.173, "structure_before_relaxing": {"cell_A": [[6.364, 0.0, 0.0], [-3.182, 5.511, 0.0], [0.0, 0.0, 9.967]], "symbols": ["Al", "N", "Al", "N", "Al", "N", "Ga", "N", "Al", "N", "Al", "N", "Al", "N", "Ga", "N", "Al", "N", "Ga", "N", "Al", "N", "Ga", "N", "Ga", "N", "Al", "N", "Al", "N", "Al", "N"], "positions_A": [[0.0, 1.837, 1.246], [0.0, 1.837, 3.115], [1.591, 0.919, 3.738], [1.591, 0.919, 0.623], [0.0, 1.837, 6.229], [0.0, 1.837, 8.098], [1.591, 0.919, 8.721], [1.591, 0.919, 5.607], [-1.591, 4.593, 1.246], [-1.591, 4.593, 3.115], [0.0, 3.674, 3.738], [0.0, 3.674, 0.623], [-1.591, 4.593, 6.229], [-1.591, 4.593, 8.098], [0.0, 3.674, 8.721], [0.0, 3.674, 5.607], [3.182, 1.837, 1.246], [3.182, 1.837, 3.115], [4.773, 0.919, 3.738], [4.773, 0.919, 0.623], [3.182, 1.837, 6.229], [3.182, 1.837, 8.098], [4.773, 0.919, 8.721], [4.773, 0.919, 5.607], [1.591, 4.593, 1.246], [1.591, 4.593, 3.115], [3.182, 3.674, 3.738], [3.182, 3.674, 0.623], [1.591, 4.593, 6.229], [1.591, 4.593, 8.098], [3.182, 3.674, 8.721], [3.182, 3.674, 5.607]]}, "structure_after_relaxing": {"cell_A": [[6.364, 0.0, 0.0], [-3.182, 5.511, 0.0], [0.0, 0.0, 9.993]], "symbols": ["Al", "N", "Al", "N", "Al", "N", "Ga", "N", "Al", "N", "Al", "N", "Al", "N", "Ga", "N", "Al", "N", "Ga", "N", "Al", "N", "Ga", "N", "Ga", "N", "Al", "N", "Al", "N", "Al", "N"], "positions_A": [[0.004, 1.838, 1.248], [0.035, 1.859, 3.147], [1.593, 0.918, 3.724], [1.591, 0.915, 0.702], [0.007, 1.839, 6.196], [0.006, 1.837, 8.085], [1.591, 0.915, 8.723], [1.594, 0.917, 5.628], [-1.595, 4.59, 1.248], [-1.594, 4.591, 3.158], [-0.006, 3.674, 3.734], [-0.038, 3.655, 0.682], [-1.594, 4.593, 6.197], [-1.627, 4.575, 8.096], [-0.005, 3.675, 8.713], [-0.002, 3.676, 5.637], [3.179, 1.844, 1.236], [3.146, 1.863, 3.136], [4.77, 0.925, 3.737], [4.774, 0.959, 0.686], [3.175, 1.842, 6.21], [3.176, 1.878, 8.107], [4.773, 0.921, 8.711], [4.77, 0.919, 5.693], [1.598, 4.586, 1.238], [1.593, 4.552, 3.193], [3.187, 3.672, 3.738], [3.223, 3.655, 0.626], [1.593, 4.585, 6.208], [1.626, 4.57, 8.112], [3.186, 3.674, 8.714], [3.184, 3.672, 5.634]]}}, "second_layer": {"material": "Al0.8125Ga0.1875N", "cell": "one special quasirandom structure of 32 atoms", "unstrained_a_by_Vegards_law_A": 3.117, "mean_strain_in_plane_percent": 2.09, "strain_along_growth_axis_percent": -1.05, "mean_tensile_stress_in_plane_GPa": 9.5, "mean_bond_lengths_A": {"Al–N": 1.911, "Ga–N": 1.961}, "band_gap_eV": {"HSE06": 4.669, "HSE06 with spin–orbit coupling": 4.669}, "HSE06_valleys_above_conduction_edge_eV": {"Γ": [0.0], "U": [1.28, 1.28, 1.28], "K": [1.68], "M": [1.86, 1.84, 1.84]}, "r2SCAN_splitting_of_top_two_valence_bands_by_strain_and_the_cells_low_symmetry_eV": 0.311, "structure_before_relaxing": {"cell_A": [[6.364, 0.0, 0.0], [-3.182, 5.511, 0.0], [0.0, 0.0, 9.897]], "symbols": ["Al", "N", "Al", "N", "Al", "N", "Al", "N", "Al", "N", "Al", "N", "Al", "N", "Ga", "N", "Ga", "N", "Al", "N", "Al", "N", "Al", "N", "Ga", "N", "Al", "N", "Al", "N", "Al", "N"], "positions_A": [[0.0, 1.837, 1.237], [0.0, 1.837, 3.093], [1.591, 0.919, 3.711], [1.591, 0.919, 0.619], [0.0, 1.837, 6.185], [0.0, 1.837, 8.041], [1.591, 0.919, 8.66], [1.591, 0.919, 5.567], [-1.591, 4.593, 1.237], [-1.591, 4.593, 3.093], [0.0, 3.674, 3.711], [0.0, 3.674, 0.619], [-1.591, 4.593, 6.185], [-1.591, 4.593, 8.041], [0.0, 3.674, 8.66], [0.0, 3.674, 5.567], [3.182, 1.837, 1.237], [3.182, 1.837, 3.093], [4.773, 0.919, 3.711], [4.773, 0.919, 0.619], [3.182, 1.837, 6.185], [3.182, 1.837, 8.041], [4.773, 0.919, 8.66], [4.773, 0.919, 5.567], [1.591, 4.593, 1.237], [1.591, 4.593, 3.093], [3.182, 3.674, 3.711], [3.182, 3.674, 0.619], [1.591, 4.593, 6.185], [1.591, 4.593, 8.041], [3.182, 3.674, 8.66], [3.182, 3.674, 5.567]]}, "structure_after_relaxing": {"cell_A": [[6.364, 0.0, 0.0], [-3.182, 5.511, 0.0], [0.0, 0.0, 9.915]], "symbols": ["Al", "N", "Al", "N", "Al", "N", "Al", "N", "Al", "N", "Al", "N", "Al", "N", "Ga", "N", "Ga", "N", "Al", "N", "Al", "N", "Al", "N", "Ga", "N", "Al", "N", "Al", "N", "Al", "N"], "positions_A": [[0.001, 1.831, 1.225], [-0.001, 1.833, 3.133], [1.588, 0.917, 3.703], [1.556, 0.898, 0.632], [0.002, 1.836, 6.159], [0.003, 1.798, 8.053], [1.588, 0.917, 8.637], [1.591, 0.918, 5.602], [-1.595, 4.597, 1.225], [-1.595, 4.594, 3.133], [-0.005, 3.671, 3.698], [-0.034, 3.655, 0.688], [-1.592, 4.595, 6.159], [-1.624, 4.615, 8.053], [-0.003, 3.673, 8.639], [-0.003, 3.672, 5.603], [3.183, 1.838, 1.214], [3.183, 1.838, 3.181], [4.776, 0.922, 3.715], [4.809, 0.94, 0.608], [3.18, 1.836, 6.167], [3.178, 1.835, 8.076], [4.775, 0.92, 8.623], [4.773, 0.922, 5.612], [1.598, 4.597, 1.225], [1.594, 4.595, 3.19], [3.187, 3.675, 3.715], [3.218, 3.695, 0.608], [1.591, 4.593, 6.155], [1.622, 4.611, 8.055], [3.184, 3.675, 8.623], [3.185, 3.672, 5.612]]}}, "superlattice_before_relaxing": {"cell_A": [[6.364, 0.0, 0.0], [-3.182, 5.511, 0.0], [0.0, 0.0, 29.862]], "symbols": ["Al", "N", "Al", "N", "Al", "N", "Ga", "N", "Al", "N", "Al", "N", "Al", "N", "Ga", "N", "Al", "N", "Ga", "N", "Al", "N", "Ga", "N", "Ga", "N", "Al", "N", "Al", "N", "Al", "N", "Al", "N", "Al", "N", "Al", "N", "Al", "N", "Al", "N", "Ga", "N", "Ga", "N", "Al", "N", "Al", "N", "Al", "N", "Al", "N", "Al", "N", "Al", "N", "Al", "N", "Al", "N", "Ga", "N", "Ga", "N", "Al", "N", "Al", "N", "Al", "N", "Ga", "N", "Al", "N", "Al", "N", "Al", "N", "Al", "N", "Al", "N", "Al", "N", "Al", "N", "Ga", "N", "Al", "N", "Ga", "N", "Al", "N"], "positions_A": [[0.004, 1.838, 1.248], [0.035, 1.859, 3.147], [1.593, 0.918, 3.724], [1.591, 0.915, 0.702], [0.007, 1.839, 6.196], [0.006, 1.837, 8.085], [1.591, 0.915, 8.723], [1.594, 0.917, 5.628], [-1.595, 4.59, 1.248], [-1.594, 4.591, 3.158], [-0.006, 3.674, 3.734], [-0.038, 3.655, 0.682], [-1.594, 4.593, 6.197], [-1.627, 4.575, 8.096], [-0.005, 3.675, 8.713], [-0.002, 3.676, 5.637], [3.179, 1.844, 1.236], [3.146, 1.863, 3.136], [4.77, 0.925, 3.737], [4.774, 0.959, 0.686], [3.175, 1.842, 6.21], [3.176, 1.878, 8.107], [4.773, 0.921, 8.711], [4.77, 0.919, 5.693], [1.598, 4.586, 1.238], [1.593, 4.552, 3.193], [3.187, 3.672, 3.738], [3.223, 3.655, 0.626], [1.593, 4.585, 6.208], [1.626, 4.57, 8.112], [3.186, 3.674, 8.714], [3.184, 3.672, 5.634], [0.004, 1.838, 11.241], [0.035, 1.859, 13.14], [1.593, 0.918, 13.717], [1.591, 0.915, 10.695], [-1.595, 4.59, 11.241], [-1.594, 4.591, 13.151], [-0.006, 3.674, 13.727], [-0.038, 3.655, 10.675], [3.179, 1.844, 11.229], [3.146, 1.863, 13.129], [4.77, 0.925, 13.73], [4.774, 0.959, 10.679], [1.598, 4.586, 11.231], [1.593, 4.552, 13.186], [3.187, 3.672, 13.731], [3.223, 3.655, 10.619], [0.001, 1.831, 16.214], [-0.001, 1.833, 18.123], [1.588, 0.917, 18.693], [1.556, 0.898, 15.621], [0.002, 1.836, 21.149], [0.003, 1.798, 23.043], [1.588, 0.917, 23.626], [1.591, 0.918, 20.591], [-1.595, 4.597, 16.214], [-1.595, 4.594, 18.123], [-0.005, 3.671, 18.687], [-0.034, 3.655, 15.678], [-1.592, 4.595, 21.149], [-1.624, 4.615, 23.043], [-0.003, 3.673, 23.629], [-0.003, 3.672, 20.592], [3.183, 1.838, 16.203], [3.183, 1.838, 18.17], [4.776, 0.922, 18.704], [4.809, 0.94, 15.598], [3.18, 1.836, 21.157], [3.178, 1.835, 23.066], [4.775, 0.92, 23.612], [4.773, 0.922, 20.601], [1.598, 4.597, 16.215], [1.594, 4.595, 18.18], [3.187, 3.675, 18.704], [3.218, 3.695, 15.598], [1.591, 4.593, 21.144], [1.622, 4.611, 23.045], [3.184, 3.675, 23.612], [3.185, 3.672, 20.601], [0.001, 1.831, 26.129], [-0.001, 1.833, 28.038], [1.588, 0.917, 28.607], [1.556, 0.898, 25.536], [-1.595, 4.597, 26.129], [-1.595, 4.594, 28.038], [-0.005, 3.671, 28.602], [-0.034, 3.655, 25.593], [3.183, 1.838, 26.118], [3.183, 1.838, 28.085], [4.776, 0.922, 28.619], [4.809, 0.94, 25.512], [1.598, 4.597, 26.129], [1.594, 4.595, 28.094], [3.187, 3.675, 28.619], [3.218, 3.695, 25.512]]}, "superlattice_after_relaxing": {"cell_A": [[6.364, 0.0, 0.0], [-3.182, 5.511, 0.0], [0.0, 0.0, 29.862]], "symbols": ["Al", "N", "Al", "N", "Al", "N", "Ga", "N", "Al", "N", "Al", "N", "Al", "N", "Ga", "N", "Al", "N", "Ga", "N", "Al", "N", "Ga", "N", "Ga", "N", "Al", "N", "Al", "N", "Al", "N", "Al", "N", "Al", "N", "Al", "N", "Al", "N", "Al", "N", "Ga", "N", "Ga", "N", "Al", "N", "Al", "N", "Al", "N", "Al", "N", "Al", "N", "Al", "N", "Al", "N", "Al", "N", "Ga", "N", "Ga", "N", "Al", "N", "Al", "N", "Al", "N", "Ga", "N", "Al", "N", "Al", "N", "Al", "N", "Al", "N", "Al", "N", "Al", "N", "Al", "N", "Ga", "N", "Al", "N", "Ga", "N", "Al", "N"], "positions_A": [[0.004, 1.84, 1.234], [0.036, 1.86, 3.135], [1.592, 0.918, 3.715], [1.588, 0.915, 0.67], [0.007, 1.839, 6.189], [0.006, 1.836, 8.079], [1.592, 0.915, 8.714], [1.593, 0.918, 5.62], [-1.59, 4.594, 1.241], [-1.59, 4.593, 3.15], [-0.006, 3.673, 3.727], [-0.042, 3.652, 0.646], [-1.594, 4.593, 6.185], [-1.628, 4.575, 8.086], [-0.005, 3.675, 8.702], [-0.002, 3.675, 5.629], [3.178, 1.838, 1.23], [3.145, 1.858, 3.129], [4.771, 0.925, 3.728], [4.775, 0.962, 0.666], [3.175, 1.842, 6.199], [3.176, 1.878, 8.098], [4.772, 0.921, 8.702], [4.771, 0.92, 5.686], [1.588, 4.589, 1.229], [1.59, 4.553, 3.185], [3.188, 3.672, 3.721], [3.223, 3.656, 0.657], [1.594, 4.585, 6.196], [1.626, 4.569, 8.102], [3.186, 3.673, 8.702], [3.184, 3.672, 5.621], [0.005, 1.839, 11.23], [0.038, 1.86, 13.126], [1.588, 0.916, 13.709], [1.591, 0.915, 10.688], [-1.595, 4.591, 11.229], [-1.592, 4.592, 13.139], [-0.011, 3.67, 13.719], [-0.038, 3.655, 10.665], [3.178, 1.844, 11.224], [3.143, 1.861, 13.126], [4.775, 0.927, 13.712], [4.773, 0.959, 10.674], [1.596, 4.585, 11.223], [1.59, 4.549, 13.184], [3.19, 3.674, 13.718], [3.222, 3.654, 10.611], [0.007, 1.841, 16.223], [0.005, 1.839, 18.13], [1.588, 0.916, 18.704], [1.554, 0.897, 15.621], [0.002, 1.835, 21.158], [0.003, 1.798, 23.05], [1.589, 0.918, 23.633], [1.591, 0.918, 20.599], [-1.59, 4.594, 16.215], [-1.59, 4.594, 18.125], [-0.004, 3.672, 18.705], [-0.04, 3.652, 15.628], [-1.591, 4.595, 21.161], [-1.623, 4.615, 23.052], [-0.002, 3.673, 23.642], [-0.003, 3.673, 20.604], [3.174, 1.839, 16.227], [3.18, 1.839, 18.186], [4.779, 0.923, 18.708], [4.807, 0.941, 15.665], [3.182, 1.836, 21.164], [3.18, 1.836, 23.071], [4.775, 0.92, 23.624], [4.775, 0.922, 20.605], [1.589, 4.585, 16.221], [1.592, 4.591, 18.186], [3.189, 3.677, 18.714], [3.22, 3.693, 15.612], [1.593, 4.594, 21.155], [1.624, 4.612, 23.054], [3.185, 3.675, 23.624], [3.186, 3.674, 20.608], [0.003, 1.83, 26.14], [0.002, 1.831, 28.046], [1.586, 0.914, 28.626], [1.556, 0.899, 25.54], [-1.595, 4.599, 26.137], [-1.595, 4.598, 28.041], [-0.01, 3.67, 28.61], [-0.033, 3.654, 25.604], [3.182, 1.837, 26.133], [3.181, 1.835, 28.098], [4.778, 0.925, 28.634], [4.809, 0.94, 25.523], [1.599, 4.597, 26.146], [1.594, 4.595, 28.11], [3.191, 3.676, 28.629], [3.218, 3.694, 25.523]]}, "run_times": ["r²SCAN+rVV10 relaxation of a strained layer in VASP, 2 runs (32 atoms): 817 to 821 s each on 16 vCPUs (AMD EPYC, Intel Xeon).", "r²SCAN and HSE06 levels of a strained layer in VASP, 2 runs (32 atoms): 803 to 1,006 s each on 16 vCPUs (AMD EPYC, Intel Xeon).", "r²SCAN levels of a strained layer, without and with spin–orbit coupling, in VASP, 2 runs (32 atoms): 441 to 559 s each on 16 vCPUs (Intel Xeon).", "r²SCAN relaxation of the superlattice in VASP, 2 runs (96 atoms): 519 to 677 s each on 60 vCPUs (Intel Xeon)."]}